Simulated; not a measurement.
{"material": "amorphous Si₀.₈Nb₀.₂O₂.₁ on Si", "family": "amorphous insulators on silicon, germanium and other cubic channels", "design": {"channel": "Si", "host": "Si", "guest": "Nb", "share": 0.2, "nitrogen": 0}, "what": "one cell of amorphous Si₀.₈Nb₀.₂O₂.₁", "formula": "Nb8O84Si32", "method": "Quenched from the melt with the learned potential PET-MAD, which also gave the vibrations, and relaxed with its cell in r²SCAN (our DFT code). The gap with vibrations is from one snapshot, so its difference from the gap at rest is noisy. A gap is at Γ. It passes over one filled level for every 20 anions, and up to as many empty ones that are spread over fewer than ten atoms. The optical permittivity is from r²SCAN in VASP.", "check_against_measurements": {"summary": "This method failed its check, against internal photoemission from one group on 12 channels and photoemission from seven groups on silicon. Between channels, a change in the insulator's conduction edge over the channel's valence edge was 0.68 eV off (root mean square), where 0.5 was allowed and predicting no change gives 0.70. A change of insulator was 0.69 eV off for electrons, against 0.64, and 0.87 for holes, against 0.92. Without silica, both were about twice as far off as predicting no change. Against internal photoemission, the conduction edges of insulators other than silica lay 0.5 eV too low on silicon, on average, and 0.5 eV too high on germanium. Barriers for holes were 0.7 eV too high on average, and Al₂O₃'s and HfO₂'s on silicon 0.9 to 2.3 eV too high. Nine of the alloy channels weren't compared, SiGe among them. The channel's gap, which the barrier for electrons subtracts, is unchecked, as are the density, the permittivity and the bonds.", "properties": {}}, "caveats": ["By our own rule, a cell is partly crystallised if its cations' strongest Bragg peak is over half a perfect crystal's. Glassy ones have 0.15 to 0.4 of it, and some lie between.", "The hybrid's gaps of these glasses can miss those of real films by about 2 eV either way. Silica's is 9.9 eV against a measured 8.9 (Afanas'ev and Stesmans, 2000)."], "quench_ps": 13.8, "partly_crystallised": false, "density_g_cm3": 2.751, "optical_permittivity_zz": 2.542, "gap_ev": {"r2scan": 4.292, "hse06": 5.45, "dielectric_dependent_pbe0": 7.651, "dielectric_dependent_pbe0_with_vibrations": 7.376}, "cations": {"Nb": {"anions_around": 5.125, "median_bond_angstrom": 1.92}, "Si": {"anions_around": 4.0, "median_bond_angstrom": 1.619}}, "largest_force_left_ev_angstrom": 0.064, "structure_from_learned_potential": {"lattice_angstrom": [[12.09, 0.0, 0.0], [0.0, 12.09, 0.0], [0.0, 0.0, 12.09]], "sites_fractional": [["O", 0.4147, 0.9192, 0.1673], ["O", 0.2042, 0.0156, 0.1748], ["O", 0.8034, 0.7548, 0.9867], ["Si", 0.0912, 0.511, 0.6131], ["O", 0.7315, 0.9598, 0.0044], ["Si", 0.0915, 0.071, 0.3739], ["Nb", 0.8722, 0.7586, 0.3569], ["O", 0.71, 0.7256, 0.3622], ["O", 0.1995, 0.5354, 0.2724], ["O", 0.8579, 0.0025, 0.6254], ["Si", 0.2783, 0.2408, 0.3382], ["Si", 0.6801, 0.2983, 0.9492], ["O", 0.4603, 0.069, 0.3283], ["Si", 0.0723, 0.876, 0.7781], ["O", 0.0171, 0.1629, 0.722], ["O", 0.7608, 0.3457, 0.0439], ["Nb", 0.4963, 0.4535, 0.8369], ["O", 0.8469, 0.7355, 0.5355], ["Nb", 0.2601, 0.8869, 0.1623], ["O", 0.2925, 0.2452, 0.9883], ["O", 0.4152, 0.5038, 0.2137], ["Si", 0.7616, 0.4579, 0.1212], ["Si", 0.7114, 0.9625, 0.1364], ["O", 0.0076, 0.4224, 0.3476], ["Si", 0.3593, 0.6615, 0.9668], ["Si", 0.2378, 0.2983, 0.0965], ["Si", 0.5058, 0.9742, 0.2483], ["O", 0.5098, 0.9926, 0.9385], ["O", 0.5462, 0.6758, 0.228], ["O", 0.8722, 0.7113, 0.2039], ["O", 0.5968, 0.5525, 0.7652], ["O", 0.1354, 0.991, 0.7491], ["Si", 0.5385, 0.1115, 0.8843], ["O", 0.8697, 0.8992, 0.3657], ["O", 0.5814, 0.6591, 0.5804], ["O", 0.545, 0.3301, 0.7464], ["O", 0.6106, 0.2219, 0.4], ["Si", 0.2909, 0.5312, 0.1702], ["O", 0.453, 0.5703, 0.9398], ["O", 0.8159, 0.02, 0.1932], ["O", 0.6063, 0.1152, 0.7619], ["O", 0.0012, 0.7102, 0.0372], ["Si", 0.2362, 0.6761, 0.7506], ["Si", 0.7369, 0.8511, 0.9262], ["Si", 0.1374, 0.4577, 0.3676], ["Si", 0.6249, 0.7745, 0.2749], ["O", 0.1446, 0.5118, 0.4898], ["Si", 0.3357, 0.7574, 0.5445], ["O", 0.6351, 0.4896, 0.1559], ["O", 0.2265, 0.1999, 0.7781], ["O", 0.9743, 0.5749, 0.6052], ["O", 0.7924, 0.3566, 0.4269], ["O", 0.5829, 0.3931, 0.9472], ["O", 0.211, 0.1291, 0.3641], ["O", 0.8621, 0.5603, 0.4166], ["Si", 0.1209, 0.1172, 0.7927], ["O", 0.4047, 0.7896, 0.9472], ["Si", 0.8597, 0.6002, 0.5467], ["Si", 0.8738, 0.4382, 0.3565], ["Si", 0.6689, 0.6188, 0.6755], ["O", 0.2119, 0.7888, 0.5094], ["O", 0.165, 0.7847, 0.7669], ["O", 0.4998, 0.0894, 0.5396], ["O", 0.7355, 0.2789, 0.8243], ["O", 0.3398, 0.7096, 0.6704], ["O", 0.1083, 0.2659, 0.0916], ["Nb", 0.4936, 0.5625, 0.4946], ["O", 0.942, 0.1333, 0.0685], ["O", 0.6024, 0.0296, 0.1745], ["O", 0.6593, 0.9044, 0.6023], ["O", 0.1058, 0.9448, 0.4114], ["O", 0.6727, 0.2578, 0.5975], ["O", 0.3069, 0.6431, 0.0918], ["Si", 0.4935, 0.1588, 0.4217], ["O", 0.7386, 0.7217, 0.7211], ["O", 0.8743, 0.2756, 0.6367], ["O", 0.792, 0.8983, 0.8127], ["Si", 0.1388, 0.8166, 0.3995], ["Si", 0.8742, 0.6811, 0.0735], ["O", 0.2188, 0.806, 0.2908], ["O", 0.9731, 0.8369, 0.6955], ["Nb", 0.5213, 0.9526, 0.6169], ["O", 0.6133, 0.1831, 0.9708], ["O", 0.4452, 0.4638, 0.5849], ["O", 0.6132, 0.8064, 0.8994], ["O", 0.2683, 0.6371, 0.873], ["O", 0.1799, 0.8318, 0.0373], ["Si", 0.0466, 0.8363, 0.0224], ["Nb", 0.9207, 0.1364, 0.5822], ["O", 0.7559, 0.5415, 0.6067], ["Si", 0.4964, 0.8685, 0.8878], ["Nb", 0.9466, 0.3436, 0.7649], ["Si", 0.3216, 0.2508, 0.8587], ["Si", 0.7215, 0.2507, 0.4716], ["O", 0.2058, 0.3449, 0.3753], ["O", 0.2511, 0.4318, 0.0906], ["O", 0.8273, 0.556, 0.0577], ["O", 0.9929, 0.9206, 0.1129], ["Si", 0.6435, 0.2448, 0.725], ["O", 0.3546, 0.379, 0.8314], ["O", 0.4238, 0.1664, 0.8483], ["Si", 0.9444, 0.0373, 0.1619], ["O", 0.8294, 0.4329, 0.2324], ["O", 0.0357, 0.1337, 0.4805], ["O", 0.0105, 0.0823, 0.2689], ["O", 0.5498, 0.8737, 0.327], ["O", 0.0328, 0.7377, 0.3879], ["Nb", 0.8206, 0.8514, 0.6673], ["O", 0.3915, 0.2446, 0.4115], ["O", 0.0185, 0.8811, 0.8999], ["O", 0.2998, 0.2525, 0.2061], ["O", 0.421, 0.8628, 0.5399], ["Si", 0.0315, 0.204, 0.0002], ["O", 0.3793, 0.6634, 0.4588], ["O", 0.6875, 0.8344, 0.1714], ["Si", 0.542, 0.5417, 0.2368], ["O", 0.4724, 0.9013, 0.7574], ["O", 0.9804, 0.293, 0.9144], ["O", 0.1724, 0.5777, 0.6923], ["O", 0.0983, 0.1142, 0.9247], ["O", 0.8086, 0.1499, 0.4705], ["O", 0.5632, 0.5033, 0.3649], ["O", 0.0691, 0.394, 0.6743], ["O", 0.8778, 0.4639, 0.7934]]}, "structure_after_r2scan": {"lattice_angstrom": [[12.397, -0.546, 0.018], [-0.546, 12.241, 0.026], [0.018, 0.026, 11.899]], "sites_fractional": [["O", 0.4205, 0.9194, 0.1681], ["O", 0.2264, 0.0322, 0.1519], ["O", 0.8026, 0.7671, 0.9845], ["Si", 0.0978, 0.512, 0.6025], ["O", 0.7354, 0.9641, 0.0051], ["Si", 0.0904, 0.0711, 0.3823], ["Nb", 0.8746, 0.77, 0.3627], ["O", 0.7127, 0.7444, 0.3712], ["O", 0.2078, 0.5202, 0.2587], ["O", 0.8664, 0.9974, 0.6133], ["Si", 0.2819, 0.2422, 0.341], ["Si", 0.6515, 0.3171, 0.9497], ["O", 0.4698, 0.0677, 0.326], ["Si", 0.0655, 0.8671, 0.7725], ["O", 0.0238, 0.158, 0.7087], ["O", 0.7303, 0.3617, 0.0499], ["Nb", 0.482, 0.4507, 0.8133], ["O", 0.8553, 0.7295, 0.5353], ["Nb", 0.2656, 0.9028, 0.1568], ["O", 0.2958, 0.2227, 0.9886], ["O", 0.4164, 0.4931, 0.2081], ["Si", 0.7477, 0.4657, 0.1344], ["Si", 0.7147, 0.9568, 0.1392], ["O", 0.0137, 0.4186, 0.3425], ["Si", 0.3566, 0.659, 0.9536], ["Si", 0.2442, 0.2847, 0.0909], ["Si", 0.5141, 0.9723, 0.2513], ["O", 0.516, 0.992, 0.9415], ["O", 0.544, 0.6666, 0.2566], ["O", 0.8622, 0.7322, 0.2055], ["O", 0.6151, 0.5344, 0.7639], ["O", 0.1274, 0.9838, 0.7384], ["Si", 0.5309, 0.1119, 0.8831], ["O", 0.8855, 0.9078, 0.3835], ["O", 0.5987, 0.6396, 0.5743], ["O", 0.5282, 0.3219, 0.7326], ["O", 0.6141, 0.2318, 0.3956], ["Si", 0.2992, 0.5166, 0.158], ["O", 0.4336, 0.5743, 0.8975], ["O", 0.8259, 0.9971, 0.2], ["O", 0.6003, 0.122, 0.7591], ["O", 0.9882, 0.7078, 0.0409], ["Si", 0.2264, 0.6834, 0.7495], ["Si", 0.738, 0.8582, 0.9249], ["Si", 0.145, 0.4484, 0.3606], ["Si", 0.6227, 0.7764, 0.2852], ["O", 0.1544, 0.513, 0.4792], ["Si", 0.3365, 0.7729, 0.5488], ["O", 0.6336, 0.4857, 0.1964], ["O", 0.2286, 0.1835, 0.7705], ["O", 0.99, 0.5774, 0.596], ["O", 0.8068, 0.3551, 0.4257], ["O", 0.5569, 0.4004, 0.94], ["O", 0.2112, 0.1297, 0.3701], ["O", 0.8744, 0.5599, 0.4112], ["Si", 0.1162, 0.1075, 0.782], ["O", 0.4102, 0.7871, 0.9458], ["Si", 0.8758, 0.5991, 0.5435], ["Si", 0.8854, 0.44, 0.3509], ["Si", 0.6834, 0.6053, 0.6735], ["O", 0.218, 0.7945, 0.5053], ["O", 0.1424, 0.7736, 0.7497], ["O", 0.5076, 0.0986, 0.539], ["O", 0.7119, 0.3025, 0.8277], ["O", 0.3323, 0.7346, 0.6797], ["O", 0.1157, 0.251, 0.087], ["Nb", 0.4746, 0.5657, 0.5195], ["O", 0.9437, 0.12, 0.0694], ["O", 0.618, 0.0268, 0.1814], ["O", 0.6612, 0.912, 0.6022], ["O", 0.1054, 0.9527, 0.4366], ["O", 0.6761, 0.2764, 0.597], ["O", 0.3192, 0.6289, 0.0828], ["Si", 0.4969, 0.1628, 0.418], ["O", 0.737, 0.7198, 0.7205], ["O", 0.8661, 0.2582, 0.6609], ["O", 0.7929, 0.9049, 0.8077], ["Si", 0.1382, 0.8315, 0.4058], ["Si", 0.8605, 0.6932, 0.0761], ["O", 0.2132, 0.8389, 0.2926], ["O", 0.96, 0.8334, 0.6963], ["Nb", 0.5328, 0.9655, 0.6187], ["O", 0.5918, 0.1947, 0.9727], ["O", 0.429, 0.4913, 0.642], ["O", 0.6142, 0.8119, 0.8987], ["O", 0.2495, 0.6539, 0.8774], ["O", 0.1778, 0.8272, 0.0435], ["Si", 0.0486, 0.8304, 0.0249], ["Nb", 0.916, 0.1378, 0.579], ["O", 0.7745, 0.5391, 0.6117], ["Si", 0.5034, 0.8697, 0.888], ["Nb", 0.9595, 0.3389, 0.7653], ["Si", 0.3225, 0.2296, 0.856], ["Si", 0.7228, 0.2552, 0.4723], ["O", 0.2115, 0.3418, 0.379], ["O", 0.2616, 0.417, 0.0748], ["O", 0.798, 0.5721, 0.0658], ["O", 0.9999, 0.916, 0.1115], ["Si", 0.6335, 0.2571, 0.7226], ["O", 0.35, 0.3584, 0.8293], ["O", 0.4151, 0.1457, 0.8434], ["Si", 0.9505, 0.0243, 0.1623], ["O", 0.8372, 0.4391, 0.2264], ["O", 0.0258, 0.1437, 0.4703], ["O", 0.0249, 0.0678, 0.266], ["O", 0.5508, 0.8731, 0.3314], ["O", 0.032, 0.7492, 0.3868], ["Nb", 0.8164, 0.85, 0.6633], ["O", 0.3974, 0.241, 0.4077], ["O", 0.0246, 0.8714, 0.8997], ["O", 0.3021, 0.2552, 0.2073], ["O", 0.4266, 0.8775, 0.5389], ["Si", 0.0333, 0.1916, 0.9959], ["O", 0.3827, 0.6728, 0.4776], ["O", 0.6737, 0.8291, 0.1681], ["Si", 0.5328, 0.534, 0.2594], ["O", 0.4823, 0.9035, 0.7566], ["O", 0.9863, 0.2815, 0.9141], ["O", 0.1823, 0.5748, 0.6858], ["O", 0.0882, 0.105, 0.9152], ["O", 0.795, 0.1521, 0.4792], ["O", 0.5235, 0.4918, 0.3914], ["O", 0.0687, 0.3912, 0.6559], ["O", 0.9037, 0.4571, 0.7971]]}, "run_times": ["r²SCAN and HSE06 on the channel's crystal in our DFT code (8 atoms): 26 s on 16 vCPUs (Intel Xeon).", "melt, quench and vibrations of the glass with PET-MAD, 6 runs (124 atoms): 2,899 to 3,081 s each on 4 vCPUs (AMD EPYC).", "r²SCAN relaxation of the glass in our DFT code, 6 runs (124 atoms): 140 to 520 s each on 16 vCPUs (AMD EPYC, Intel Xeon).", "levels of the glass in our DFT code, once with HSE06 and twice with dielectric-dependent PBE0, 6 runs (124 atoms): 265 to 949 s each on 16 vCPUs (AMD EPYC, Intel Xeon).", "melt and quench of the insulator on the channel with PET-MAD, 10 runs (228 atoms): 912 to 1,240 s each on 16 vCPUs (AMD EPYC).", "r²SCAN relaxation of the stack in our DFT code, 10 runs (228 atoms): 105 to 507 s each on 16 vCPUs (AMD EPYC, Intel Xeon)."]}